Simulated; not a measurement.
{"formula": "TaNiCu", "space_group": "P-6m2", "property": "orbital make-up of the electronic states", "method": {"name": "r²SCAN, with Löwdin's projections of the states", "program": "our DFT code", "known_error": "In our tests on 61 crystals, our DFT code and VASP agreed within 0.05 eV on a centre and 1 point on a share nine times in ten, but another choice of orbitals often changes a share by 10 to 60% of itself, and typically moves a centre by 0.1 eV, or by 0.3 for an early metal's d and 0.7 for a metal's p."}, "notes": ["Our DFT code projects the states on free atoms' orbitals, made orthogonal by Löwdin's method, and our own script averages over energy, so counts and shares are approximate.", "A shell's centre is the mean energy of the middle 80% of its filled states, over all its element's atoms, and its marks are the means around their 10% and 90% points. Its count includes its share of the bonds, so a formally empty shell has one too.", "Energies are from the Fermi level, and states are counted down to −12 eV, or −17 for Ta 5d. A shell may have gaps between its marks, so its centre is a mean and needn't be a level. Weight in a distant band can pull a mark far out, and the centre too.", "Densities of states are of both spins, and are converged to about 5%, except beside narrow peaks and in dips. Those at the Fermi level are averaged over about 0.1 eV, so beside a steep edge they take in its tail.", "The rest of the states lies in shells that aren't named, such as most elements' outer s, or in no orbital, as between the atoms. Most metals' empty p shells aren't projected on, so their neighbours' counts and shares take in part of that weight.", "These states are calculated without spin–orbit coupling, which would split Ta 5d."], "structure": {"cell": {"a": 4.157, "c": 2.628}, "sites": [["Ta", "1a", 0, 0, 0], ["Ni", "1d", "1/3", "2/3", 0.5], ["Cu", "1f", "2/3", "1/3", 0.5]], "relaxed_in": "r²SCAN", "starting_structure": "a calculated one from the Alexandria database"}, "values": {"filled_shells": {"Ta 5d": {"electrons_per_atom": 4.2, "centre_eV": -2.54, "lower_mark_eV": -5.1, "upper_mark_eV": -0.4}, "Ni 3d": {"electrons_per_atom": 8.8, "centre_eV": -1.86, "lower_mark_eV": -3.7, "upper_mark_eV": -0.8}, "Cu 3d": {"electrons_per_atom": 9.6, "centre_eV": -3.39, "lower_mark_eV": -4.5, "upper_mark_eV": -1.7}}, "states_at_the_fermi_level_per_eV_per_atom": 0.66, "mean_states_per_eV_per_atom_in_ranges_from_the_fermi_level": {"−1.5 to 0 eV": 1.37, "−0.3 to 0 eV": 0.82, "0 to 0.3 eV": 0.49, "0 to 1.5 eV": 0.39}, "shares_at_the_fermi_level_percent": {"Ta 5d": 45, "Ni 3d": 33, "Cu 3d": 5, "the rest": 17}, "states_at_the_fermi_level_per_eV_per_atom_of_its_element": {"Ta 5d": 0.9, "Ni 3d": 0.65, "Cu 3d": 0.093}}, "ground_state": {"method": "r²SCAN", "program": "our DFT code", "energy_above_hull_meV_per_atom": 95, "magnetic_order": "none"}, "notes_on_the_results": {"notes": ["Within 1.5 eV of the Fermi level the density of states, per eV and atom and averaged over about 0.1 eV, is highest (2.32) at −1.15 eV. It stays above half of that from −2.23 to −0.78 eV, which reaches beyond those 1.5 eV. Within 1.5 eV of the Fermi level it is lowest (0.29) at +0.65 eV."]}, "run_times": {"this_property": ["Our DFT code, r²SCAN single point with density of states (3 atoms, 1,300 k-points, 8,100-point k-mesh for the density of states): 32 s on 4 vCPUs (Intel Xeon)."]}}